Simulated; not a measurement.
{"formula": "Ca3B2N4", "space_group": "Pnnm", "property": "point defect", "of": {"defect": "Si on B's site", "site": ["B", "8h", 0.238, 0.0043, 0.2553]}, "method": {"name": "HSE06 supercell at one k-point, with the atoms held where r²SCAN left them after a search in PBEsol, and corrected for its size", "program": "VASP 6.6.1, with our DFT code for the band gap and the permittivities, and pydefect 0.10.1 for the correction"}, "notes": ["Only the nearest neighbours are listed, so longer bonds may be left out.", "The remaining notes are on the crystal's structure and ground state.", "The gap in r²SCAN is typically 20 to 30% too narrow, by our tests."], "caution": "Some of these results are doubtful; see the notes after them.", "values": {"host_band_gap_eV": 3.57, "stable_charges": null, "transition_levels": [{"charges": "+1/-1", "above_valence_band_eV": null, "below_conduction_band_eV": null}]}, "structure": {"cell": {"a": 7.354, "b": 10.429, "c": 10.191}, "sites": [["Ca", "2a", 0, 0, 0], ["Ca", "2b", 0, 0, 0.5], ["Ca", "2c", 0, 0.5, 0], ["Ca", "4g", 0.2471, 0.2416, 0], ["Ca", "8h", 0.0096, 0.7394, 0.2536], ["B", "4g", 0.259, 0.7399, 0], ["B", "8h", 0.238, 0.0043, 0.2553], ["N", "4g", 0.0773, 0.7457, 0], ["N", "4g", 0.4392, 0.728, 0], ["N", "8h", 0.2067, 0.1031, 0.1762], ["N", "8h", 0.2337, 0.4082, 0.1602]], "relaxed_in": "r²SCAN", "starting_structure": "a calculated one from the Alexandria database"}, "ground_state": {"method": "r²SCAN", "program": "our DFT code", "energy_above_hull_meV_per_atom": 0, "magnetic_order": "none"}, "notes_on_the_results": {"notes": ["Charges from +1 to −1 were calculated, in a supercell of 108 atoms whose images lie 12.6 Å apart. There, at one mean-value k-point, away from Γ, VASP relaxed 13 defect structures with PBEsol, and then, with r²SCAN, the best at each charge that the defect held. A relaxation stops, often at its first step in the second functional, once it is predicted to gain under 4 meV more in the first or 8 meV in the second, and that gain is counted. One that runs out of steps may have up to 50 meV left. The size correction (after Kumagai and Oba) uses a static permittivity of 13.5 to 14.4 by axis. Of two sites it is on the one that is lowest at a charge of +1, by 1.49 eV in PBEsol. Its other charges were started only there, and on another site its levels may differ.", "VASP then ran HSE06 on two of the defect's structures and on the perfect cell, with the atoms held. Those are the states that were stable in r²SCAN or might become so, and the hybrid hasn't tested any other charge. The valence-band top is the perfect cell's highest level, moved by r²SCAN's step from its k-point to the true top, and the gap of 3.6 eV is HSE06's by our DFT code.", "As the Fermi level rises through the gap, the defect's charge seems to go from +1 to −1. (+1/−1) isn't settled: at a charge of 0, the search for a trapped electron found only one that has at most a quarter of its orbital on any one atom, and whose depth this method can't give. Such a carrier can still be a small polaron that one atom shares with its neighbours. By r²SCAN or r²SCAN+rVV10, with the self-interaction taken out, most that we examined had over two thirds of their orbital on seven atoms. Whatever that state's energy, the charges +1 and −1 cross 2.41 eV above the valence-band top and 1.16 eV below the conduction-band bottom, so the donor level is at least that deep. The charge of −1 may not be stable at all, since the state at a charge of 0 may lie lower.", "Counting from the valence-band top, the study from r²SCAN's energies, in the same gap, has (+1/−1) unsettled at 2.34 eV.", "At a charge of +1, it has 3 N at 1.62 to 1.82 Å, where B had 2 N at 1.33 Å, and lies 0.7 Å off the site, and one N atom has moved 1.1 Å towards the defect's site. At a charge of −1, it has 2 N at 1.65 Å, where B had 2 N at 1.33 Å, and lies 0.5 Å off the site.", "HSE06 often makes so wide a gap too narrow, by a few tenths of an eV or, in the widest, by over 2 eV, so levels may lie further from one edge or both than is given, and one just inside the true gap may be missed.", "Another form of this crystal is 3 meV per atom lower, so this one may be unstable to a distortion that this supercell can't hold."], "on_the_method": {"known_error": "Twenty donors' levels were 0.13 eV from measured ones on average, but the eight deeper than 0.1 eV were 0.3 off and the worst 1.2."}}, "run_times": {"this_property": ["Our DFT code, r²SCAN single point (54 atoms, 3×3×3 k-mesh): 15 s on 16 vCPUs (AMD EPYC).", "Our DFT code, HSE06 single point (54 atoms, 3×3×3 k-mesh): 4.8 min on 32 vCPUs (AMD EPYC).", "Our DFT code, r²SCAN single point with band energies (54 atoms, 36 k-points, bands at 4 k-points): 28 s on 16 vCPUs (AMD EPYC).", "Our DFT code, r²SCAN DFPT Γ-point phonons, permittivity and Born charges with their ground state (54 atoms, 24 k-points, further k-points of its own for the field's response): 4.8 min on 16 vCPUs (AMD EPYC).", "pydefect, finite-size charge corrections, 22 runs: 2 to 3 s each on 4 vCPUs, summing to 53 s.", "Its runs, timed or not, include those on the perfect crystal, and the semilocal search for the defect's structures."]}}